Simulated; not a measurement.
{"formula": "NaLiP2O6", "space_group": "C2/c", "property": "Bader charges", "method": {"name": "r²SCAN, with Bader's analysis of the density", "program": "our DFT code", "known_error": "In our tests on over 100 crystals, our DFT code's and VASP's mean charges of an element differed by 0.01 e in the median, and by about 0.3 e at most, in perchlorates, where our DFT code's match a calculation with all the electrons."}, "notes": ["A Bader charge is not an oxidation state: in a salt it's usually smaller, and in an alloy it also counts how the atoms share the space.", "Our own script averages the atoms' charges, and gives any maximum of the density on a bond between two like atoms of a non-metal or metalloid to those atoms.", "The remaining notes are on the crystal's structure and ground state.", "The gap in r²SCAN is typically 20 to 30% too narrow, by our tests."], "values": {"mean_charges_e": {"Na": 0.89, "Li": 0.91, "P": 3.87, "O": -1.59}, "mean_basin_volumes_Å3": {"Na": 7.8, "Li": 3.2, "P": 2.9, "O": 16.3}}, "structure": {"cell": {"a": 9.869, "b": 9.849, "c": 4.931, "beta": 107.35}, "sites": [["Na", "4e", 0, 0.1068, 0.25], ["Li", "4e", 0, 0.7737, 0.25], ["P", "8f", 0.2027, 0.4134, 0.2083], ["O", "8f", 0.1199, 0.2877, 0.1115], ["O", "8f", 0.1387, 0.0902, 0.6987], ["O", "8f", 0.1493, 0.4737, 0.4621]], "relaxed_in": "r²SCAN", "starting_structure": "a calculated one from the Alexandria database"}, "ground_state": {"method": "r²SCAN", "program": "our DFT code", "energy_above_hull_meV_per_atom": 15, "magnetic_order": "none"}, "run_times": {"this_property": ["Our DFT code, r²SCAN single point with Bader charges (20 atoms, 196 k-points): 8 s on 16 vCPUs (AMD EPYC)."]}}